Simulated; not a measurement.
{"formula": "MoFePt2", "space_group": "I4/mmm", "property": "Bader charges", "method": {"name": "r²SCAN, with Bader's analysis of the density", "program": "our DFT code", "known_error": "In our tests on over 100 crystals, our DFT code's and VASP's mean charges of an element differed by 0.01 e in the median, and by about 0.3 e at most, in perchlorates, where our DFT code's match a calculation with all the electrons."}, "notes": ["A Bader charge is not an oxidation state: in a salt it's usually smaller, and in an alloy it also counts how the atoms share the space.", "Our own script averages the atoms' charges, and gives any maximum of the density on a bond between two like atoms of a non-metal or metalloid to those atoms.", "Electrons between the atoms, as in an electride, count as an atom's unless the density has a maximum there.", "The values leave out spin–orbit coupling.", "The remaining notes are on the crystal's structure and ground state.", "r²SCAN puts the magnetic metals Cr, Fe and Co too low in energy beside many of their compounds, so one that has been made can seem unstable, most of all where that element is among its competing phases.", "r²SCAN can give a metal moments that are too large, or that the real one lacks, and can choose the wrong order."], "structure": {"cell": {"a": 3.838, "c": 7.889}, "sites": [["Mo", "2a", 0, 0, 0], ["Fe", "2b", 0, 0, 0.5], ["Pt", "4d", 0, 0.5, 0.25]], "relaxed_in": "r²SCAN", "starting_structure": "a calculated one from the Alexandria database"}, "values": {"mean_charges_e": {"Mo": 0.96, "Fe": 0.61, "Pt": -0.78}, "mean_basin_volumes_Å3": {"Mo": 13.2, "Fe": 10.3, "Pt": 17.3}}, "ground_state": {"method": "r²SCAN", "program": "our DFT code", "energy_above_hull_meV_per_atom": 79, "magnetic_order": "ferrimagnetic"}, "run_times": {"this_property": ["Our DFT code, r²SCAN single point with Bader charges (4 atoms, 3,456 k-points, spin-polarised): 1.9 min on 4 vCPUs (Intel Xeon)."]}}